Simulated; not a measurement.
{"formula": "Hf6CoGa2", "space_group": "P-62m", "property": "plasma frequency and Fermi velocity", "method": {"name": "r²SCAN", "program": "The DFT code and BoltzTraP2 26.3.1", "known_error": "In our tests on 28 metals, its plasma frequencies missed the measured ones by 13% in the median and were mostly too high, most of all in the magnets Fe and FeSn, at 1.7 and 2.6 times the measured."}, "notes": ["BoltzTraP2 interpolated the bands from 132 irreducible k-points. The sums over the Fermi surface are at 300 K, without spin–orbit coupling. The plasma frequency is Drude's, unscreened. All electrons are taken to have one mean free path λ, which isn't calculated. Correlations that make electrons heavier are left out.", "These are the figures of the magnetic order that is given, and can change much with that order.", "The remaining notes are on the crystal's structure and ground state.", "r²SCAN puts the magnetic metals Cr, Fe and Co too low in energy beside many of their compounds, so one that has been made can seem unstable, most of all where that element is among its competing phases."], "caution": "The crystal's structure or ground state is in some doubt; see the notes after the results.", "values": {"plasma_frequency_eV": 3.71, "rms_fermi_velocity_1e5_m_per_s": 3.0, "resistivity_times_mean_free_path_1e-16_ohm_m2": 12.4, "lowest_plasma_frequency_eV": 2.18, "highest_plasma_frequency_eV": 5.64, "resistivity_times_mean_free_path_along_best_axis_1e-16_ohm_m2": 6.21, "resistivity_times_mean_free_path_along_worst_axis_1e-16_ohm_m2": 24.9, "spin_polarisation_of_current_percent": 8}, "structure": {"cell": {"a": 7.724, "c": 3.323}, "sites": [["Hf", "3f", 0.4011, 0, 0], ["Hf", "3g", 0.7514, 0, 0.5], ["Co", "1a", 0, 0, 0], ["Ga", "2d", "1/3", "2/3", 0.5]], "relaxed_in": "r²SCAN", "starting_structure": "a calculated one from the Materials Project"}, "ground_state": {"method": "r²SCAN", "program": "dft", "energy_above_hull_meV_per_atom": 11, "magnetic_order": "ferromagnetic", "kind_of_order_is_decided_in_this_method": false}, "notes_on_the_results": {"notes": ["The plasma frequency is 2.18 eV in the ab plane and 5.64 along c, with a root mean square of 3.71.", "The resistivity times λ is 24.9 × 10⁻¹⁶ Ω m² in the ab plane and 6.21 along c, with a harmonic mean of 12.4.", "The mean plasma frequency is 2.73 eV for the majority spin and 2.52 eV for the minority spin, which add in squares. In these sums the two spins have 0.45 and 0.67 states per eV and atom, with root-mean-square velocities of 3.46 and 2.64 × 10⁵ m/s. With one relaxation time, the current's spin polarisation is 8%, in favour of the majority spin.", "The remaining notes are on the crystal's structure and ground state.", "The magnetic order is undecided, since the lowest states are too close to rank with confidence. DFT often gives a metal weak moments that the real one lacks, so this one's may not be real.", "The moments vanish in a run with spin–orbit coupling, so the magnetic order that is given may exist only without it."]}, "run_times": {"this_property": ["r²SCAN single point with band energies, 3 runs (9 atoms, 735 k-points, spin-polarised): from 34 s (bands at 132 k-points) to 57 s (bands at 320 k-points) on 16 vCPUs (AMD EPYC), summing to 2.3 min.", "BoltzTraP2, band interpolation and Boltzmann transport, 2 runs (9 atoms, 18 bands): 6 s (56 irreducible k-points) and 6 s (132 irreducible k-points) on 4 vCPUs (AMD EPYC).", "Together these used 38 vCPU-minutes."]}}